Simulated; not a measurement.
{"formula": "Cs2SiIBr5", "space_group": "I4mm", "property": "refractive index and optical absorption", "method": {"name": "r²SCAN+rVV10 by independent particles, moved to HSE06's gap, without excitons, local fields, phonons or spin–orbit coupling", "program": "dft", "known_error": "In our tests on 54 crystals with direct gaps over 1.2 eV, it missed the refractive index measured below the gap by 3% on average, while Abbe numbers were about a quarter too high, and absorption near the edge was often only half the measured."}, "notes": ["If p, d or f levels of I form a band edge, spin–orbit coupling mixes them, which can brighten a weak or forbidden transition, though not one that parity forbids, and can shrink the spread between polarisations.", "The onsets share the error of HSE06's gap. In our tests on 150 semiconductors to which it gave 1 to 4 eV, HSE06 missed the measured gap by 0.3 eV on average, and was up to about 1 eV too narrow in ionic ones.", "The remaining notes are on the crystal's structure and ground state.", "The gap of a halide in r²SCAN+rVV10 is typically 25 to 35% too narrow, by our tests.", "With spin–orbit coupling a gap in r²SCAN+rVV10 is usually too narrow, so it needn't be nearer the real one than the gap without."], "caution": "Some of these results are doubtful; see the notes after them.", "structure": {"cell": {"a": 7.667, "c": 10.516}, "sites": [["Cs", "4b", 0, 0.5, 0], ["Si", "2a", 0, 0, 0.2483], ["I", "2a", 0, 0, 0.5034], ["Br", "2a", 0, 0, 0.0188], ["Br", "8c", 0.2236, 0.2236, 0.2496]], "relaxed_in": "r²SCAN+rVV10", "starting_structure": "a calculated one from the Alexandria database"}, "values": {"refractive_index_at_long_wavelengths": 1.92, "electronic_permittivity": 3.67, "refractive_index_at_589_nm": 2.0, "refractive_index_at_589_nm_by_polarisation": {"across c": 1.97, "along c": 2.04}, "birefringence_at_long_wavelengths": 0.044, "birefringence_at_589_nm": 0.07, "abbe_number": null, "onset_of_direct_absorption_at_1_per_μm_eV": 2.59, "onset_above_band_gap_eV": 0.53, "onset_of_direct_absorption_at_10_per_μm_eV": 4.02, "direct_absorption_at_589_nm_per_μm": 0.14, "efficiency_of_an_ideal_solar_cell_0.5_μm_thick_by_direct_absorption_percent": 10.9}, "ground_state": {"method": "r²SCAN+rVV10", "program": "dft", "energy_above_hull_meV_per_atom": 36, "magnetic_order": "none"}, "notes_on_the_results": {"notes": ["Every transition is moved up by 0.64 eV, which makes the least direct gap 2.06 eV, as in HSE06. That is also its band gap.", "The transition across r²SCAN+rVV10's least direct gap, at Γ, is weak: its Kane energy 2|p|²/m is 0.13 eV, as a mean over polarisations (0.20 across c and 0.00 along c). That is summed over the 2 transitions within about 0.03 eV of the lowest. No transition at that point up to 3.0 eV higher has a mean Kane energy of 1 eV.", "Direct absorption that is under 1 per μm, but can still matter in a thick piece, begins at the least direct gap of 2.06 eV.", "Some polarisation reaches 1 per μm at 2.56 eV, and at 2.90 eV all of them do, a spread of 0.34 eV. By axis, it is first reached at 2.90 eV across c and 2.56 eV along c.", "Up to 9 eV, the mean ε₂, smoothed by 0.1 eV, has peaks of 0.80 at 3.3 eV, 0.79 at 4.0 eV, 6.3 at 7.2 eV and 6.6 at 8.4 eV.", "Light of 589 nm lies above the direct gap, so the index there is the real part of a complex one, which we haven't tested and which can change fast with the wavelength. The mean index rises by 0.0856 from 656 to 486 nm, for an Abbe number of 11.6, which doesn't count, since the crystal absorbs at or near those wavelengths.", "Sunlight (AM1.5G) offers 13.2 mA/cm² above the band gap of 2.06 eV, of which a film 500 nm thick on a mirror, with no reflection at its front, absorbs 6.8. With only the radiative loss of a perfect absorber with that gap, a film's efficiency would be 10.9%.", "Spin–orbit coupling, which is left out, narrows the least direct gap by 0.23 eV, and may move the onsets by as much. The absorption at 589 nm could then be much stronger."]}, "run_times": {"this_property": ["HSE06 single point with band energies (9 atoms, 75 k-points, bands at 4 k-points): 36 s on 16 vCPUs (Intel Xeon).", "r²SCAN+rVV10 single point with independent-particle optics (9 atoms, 75 k-points, 91 bands, k·p interpolation between the k-points): 42 s on 4 vCPUs (Intel Xeon).", "r²SCAN+rVV10 single point with independent-particle optics (9 atoms, 75 k-points, 1 k-point for the optics, 16 empty bands): 29 s on 4 vCPUs (Intel Xeon).", "Together these used 14 vCPU-minutes."]}}